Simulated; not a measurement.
{"formula": "CuCoMn4S8", "space_group": "F-43m", "property": "plasma frequency and Fermi velocity", "method": {"name": "r²SCAN", "program": "The DFT code and BoltzTraP2 26.3.1", "known_error": "In our tests on 28 metals, its plasma frequencies missed the measured ones by 13% in the median and were mostly too high, most of all in the magnets Fe and FeSn, at 1.7 and 2.6 times the measured."}, "notes": ["BoltzTraP2 interpolated the bands from 45 irreducible k-points. The sums over the Fermi surface are at 300 K, without spin–orbit coupling. The plasma frequency is Drude's, unscreened. All electrons are taken to have one mean free path λ, which isn't calculated. Correlations that make electrons heavier are left out.", "These are the figures of the magnetic order that is given, and can change much with that order.", "The remaining notes are on the crystal's structure and ground state.", "Without a U, r²SCAN can turn an insulating sulfide or selenide with moments into a metal, as r²SCAN did GaV₄S₈ in our tests, though most such metals had no gap in HSE06 either.", "r²SCAN can give a metal moments that are too large, or that the real one lacks, and can choose the wrong order."], "values": {"plasma_frequency_eV": 2.04, "rms_fermi_velocity_1e5_m_per_s": 3.08, "resistivity_times_mean_free_path_1e-16_ohm_m2": 41.1, "spin_polarisation_of_current_percent": 100}, "structure": {"cell": {"a": 9.899}, "sites": [["Cu", "4a", 0, 0, 0], ["Co", "4c", 0.25, 0.25, 0.25], ["Mn", "16e", 0.6254, 0.6254, 0.6254], ["S", "16e", 0.38, 0.38, 0.38], ["S", "16e", 0.8687, 0.8687, 0.8687]], "relaxed_in": "r²SCAN", "starting_structure": "a calculated one, made by putting other elements into a structure from the Materials Project or the Crystallography Open Database and relaxing it with the learned potential PET-OMat"}, "ground_state": {"method": "r²SCAN", "program": "dft", "energy_above_hull_meV_per_atom": 5, "magnetic_order": "ferrimagnetic"}, "notes_on_the_results": {"notes": ["The mean plasma frequency is 2.04 eV for the majority spin and 0.00 eV for the minority spin, which add in squares. In these sums the two spins have 0.29 and 0.00 states per eV and atom. With one relaxation time, the current's spin polarisation is 100%, in favour of the majority spin."]}, "run_times": {"this_property": ["r²SCAN single point with band energies, 3 runs (14 atoms, 7×7×7 k-mesh, spin-polarised): from 12 s (bands at 20 k-points) to 70 s (bands at 320 k-points) on 16 vCPUs (AMD EPYC), summing to 99 s.", "BoltzTraP2, band interpolation and Boltzmann transport, 2 runs (14 atoms): 4 s (13 bands, 20 irreducible k-points) and 4 s (15 bands, 45 irreducible k-points) on 4 vCPUs (Intel Xeon).", "Together these used 27 vCPU-minutes."]}}